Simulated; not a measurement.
{"formula": "TbN", "space_group": "Fm-3m", "property": "the elastic constants, and the bulk, shear and Young's moduli, in a hybrid", "method": {"name": "small strains in a hybrid, starting from the crystal as relaxed in PBE0", "program": "dft", "run_in": "PBE0", "as_run": ["The DFT code strained the relaxed crystal in PBE0. Its stresses are corrected for a coarse k-mesh by runs of r²SCAN."], "in_general": "The crystal is strained slightly along each independent direction, in the hybrid that relaxed it and its own magnetic order. Each cell's atoms are relaxed on a coarse k-mesh, and r²SCAN's change of stress on a fine one corrects for that, except in a magnetic or correlated insulator, or where a strain nearly closes r²SCAN's gap. The moduli are Hill's means at 0 K. The DFT code relaxes the crystal and each strained cell's atoms, and gives the stresses. Our own scripts combine them and fit the constants.", "caveats": ["Those differ slightly, which adds to the error of any difference between the runs, and can by itself fail a check.", "Our PAW files hold the 4f electrons of Tb in the core, as those of a trivalent ion, so its 4f moments and levels are left out unless a method treats that shell by name."]}, "notes": ["The DFT code strained the relaxed crystal in PBE0. Its stresses are corrected for a coarse k-mesh by runs of r²SCAN."], "values": {"bulk_modulus_in_GPa": 171, "shear_modulus_in_GPa": 130, "Young's_modulus_in_GPa": 312}, "structure": {"cell": {"a": 4.923}, "sites": [["Tb", "4a", 0, 0, 0], ["N", "4b", 0.5, 0.5, 0.5]], "relaxed_in": "PBE0", "starting_structure": "a measured one from the Crystallography Open Database"}, "notes_on_the_results": {"notes": ["Elastic constants in GPa (atoms relaxed under strains of about 1%): C₁₁ = 345, C₁₂ = 84.3, C₄₄ = 130.", "A polycrystal, by Hill's mean: bulk modulus 171 GPa, shear modulus 130 GPa, Young's modulus 312 GPa, Poisson's ratio 0.20.", "Held at PBE0's lattice and not its own, and with its atoms relaxed, r²SCAN gives a bulk modulus of 173 GPa and a shear modulus of 130 GPa."]}, "run_times": {"this_calculation": ["r²SCAN relaxation in a fixed cell for the elastic constants (2 atoms, 23×23×23 k-mesh, 1 step): 5 s on 4 vCPUs (AMD EPYC).", "r²SCAN relaxation in a fixed cell for the elastic constants, 2 runs (2 atoms, 23×23×23 k-mesh, 1 step): 9 s each on 16 vCPUs (AMD EPYC).", "PBE0 relaxation in a fixed cell for the elastic constants, 2 runs (2 atoms, 7×7×7 k-mesh, 1 step): 6 to 8 s each on 16 vCPUs (AMD EPYC).", "r²SCAN single point for the elastic constants, 2 runs (2 atoms, 7×7×7 k-mesh): 4 to 5 s each on 4 vCPUs.", "r²SCAN single point for the elastic constants, 2 runs (2 atoms, 23×23×23 k-mesh): 12 to 20 s each on 4 vCPUs.", "Together these used 12 vCPU-minutes."]}}